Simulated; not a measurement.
{"material": "amorphous MgO on monolayer WSe₂", "family": "amorphous insulators on monolayer channels", "design": {"channel": "WSe2", "host": "Mg", "guest": "Mg", "share": 0.2, "nitrogen": 0}, "what": "one periodic stack of amorphous MgO and monolayer WSe₂, with two interfaces", "formula": "Mg78W12H8O82Se24", "method": "A stack is periodic, with one perfect trigonal prismatic sheet of 12 formula units between the two faces of a film of the insulator. The film was melted and quenched alone by the learned potential PET-MAD, with every mass set to 25 u, and four hydrogens on each face, which extra anions balance (two H₂O in an oxide). Restraints kept it within 21 Å, the anions apart, and each hydrogen on an anion near its face. That potential, with D3's dispersion, laid the sheet on the film and set the stack's height. Then r²SCAN+rVV10 relaxed its atoms for up to about eight steps at Γ, and r²SCAN at one other k-point lined up the sheet and the film's middle by the potentials at their atoms. The insulator's edges are medians over 6 cells of the glass alone, which PET-MAD quenched and r²SCAN relaxed. They are from PBE0 with 1/ε∞ of exact exchange, in one snapshot of PET-MAD's zero-point and 300 K vibrations. The sheet is cut from the 2H crystal, as r²SCAN+rVV10 relaxes that. Its edges are the free sheet's in HSE06, each moved as spin–orbit coupling moves r²SCAN's. The code is our DFT code, but for the crystal, the spin–orbit shifts and the glass's ε∞, which are VASP's.", "check_against_measurements": {"summary": "This method failed its check, against 20 barriers for holes by photoemission on MoS₂ and WS₂ of one or more layers. A change of insulator was 1.31 eV off (root mean square), where 0.5 was allowed and predicting no change gives 1.28. The values were 1.0 eV off, and the worst, one each of TiO₂ and ZnO, 2.5 eV. Three changes of channel on silica were 0.95 eV off, against 0.57. Six conduction edges by internal photoemission were from 0.4 eV too low to 1.4 eV too high. These figures are from before hydrogen was tethered to the anions in the melt. The channel's gap, which the barrier for electrons subtracts, is unchecked, as are the density, the permittivity and the bonds.", "properties": {}}, "caveats": ["The barriers rest on the dipoles of the film's faces, which the potential and the assumed amount of hydrogen set, and the standard errors leave that out. The potential feels no long-range field, and nothing keeps a film unpolarised. So a stack's barriers are for the film's middle, between faces whose own can differ by 2 eV. An insulator that is grown on a sheet may meet it quite differently, and its screening of the sheet's gap isn't included.", "A stack has a gap if r²SCAN gives it over 0.3 eV at its one k-point. The others are averaged in, and the mean is unsound if they are the majority.", "By our own rule, a cell is partly crystallised if its cations' strongest Bragg peak is over half a perfect crystal's. Glassy ones have 0.15 to 0.4 of it, and some lie between.", "The hybrid's gaps of these glasses can miss those of real films by about 2 eV either way. Silica's is 9.9 eV against a measured 8.9 (Afanas'ev and Stesmans, 2000).", "The quick quench leaves defects in some films, such as molecules of water, or silicon with under four anions."], "this_stack": {"electron_barrier_ev": 2.709, "hole_barrier_ev": 1.189, "r2scan_gap_at_one_k_point_ev": 1.155}, "mean_of_all_stacks": {"electron_barrier_ev": 2.103, "hole_barrier_ev": 1.795, "percent_with_a_gap": 100.0}, "partly_crystallised": false, "strongest_bragg_peak_of_the_cations": 0.203, "closest_pair_across_without_hydrogen": {"atoms": "Se–Mg", "angstrom": 2.98}, "hydrogens_on_no_anion": 0, "oxygens_with_two_or_more_hydrogens": 0, "quench_ps": 15.3, "structure_from_learned_potential": {"lattice_angstrom": [[11.424, 0.0, 0.0], [-5.712, 9.894, 0.0], [0.0, 0.0, 25.858]], "sites_fractional": [["W", 0.1557, 0.6812, 0.055], ["Se", 0.8226, 0.3501, 0.9928], ["Se", 0.8214, 0.347, 0.1176], ["W", 0.3218, 0.0137, 0.0546], ["Se", 0.989, 0.6812, 0.9909], ["Se", 0.9899, 0.6818, 0.12], ["W", 0.1561, 0.1816, 0.055], ["Se", 0.8222, 0.8464, 0.9913], ["Se", 0.8226, 0.848, 0.1198], ["W", 0.3225, 0.5145, 0.0551], ["Se", 0.9883, 0.1825, 0.9914], ["Se", 0.9889, 0.1809, 0.1195], ["W", 0.4894, 0.8478, 0.0549], ["Se", 0.1563, 0.5149, 0.9905], ["Se", 0.156, 0.5151, 0.1195], ["W", 0.4886, 0.3482, 0.0552], ["Se", 0.1552, 0.0139, 0.9909], ["Se", 0.1559, 0.0147, 0.1193], ["W", 0.6557, 0.6807, 0.0556], ["Se", 0.3227, 0.3485, 0.9908], ["Se", 0.3218, 0.3479, 0.1196], ["W", 0.8222, 0.014, 0.0551], ["Se", 0.4896, 0.6806, 0.9908], ["Se", 0.4894, 0.6818, 0.1194], ["W", 0.6535, 0.1795, 0.0548], ["Se", 0.3227, 0.8471, 0.9904], ["Se", 0.3231, 0.8481, 0.1189], ["W", 0.8223, 0.5173, 0.0558], ["Se", 0.4885, 0.1815, 0.9904], ["Se", 0.4868, 0.1797, 0.1187], ["W", 0.9891, 0.8473, 0.0555], ["Se", 0.6557, 0.5147, 0.991], ["Se", 0.6546, 0.5141, 0.1201], ["W", 0.9909, 0.3491, 0.0553], ["Se", 0.6563, 0.0149, 0.9904], ["Se", 0.6564, 0.0147, 0.1192], ["O", 0.3059, 0.1775, 0.3777], ["Mg", 0.1247, 0.1755, 0.8443], ["O", 0.4024, 0.1805, 0.6143], ["Mg", 0.4363, 0.3709, 0.3418], ["O", 0.1199, 0.027, 0.6861], ["O", 0.618, 0.4345, 0.3099], ["Mg", 0.1825, 0.1941, 0.7305], ["O", 0.0308, 0.0655, 0.781], ["O", 0.7874, 0.6362, 0.5212], ["O", 0.0487, 0.9754, 0.2912], ["Mg", 0.2289, 0.7595, 0.5601], ["O", 0.6695, 0.9774, 0.3724], ["Mg", 0.12, 0.3845, 0.6095], ["Mg", 0.9683, 0.3424, 0.3007], ["O", 0.4155, 0.0225, 0.6935], ["Mg", 0.865, 0.1546, 0.8863], ["O", 0.8929, 0.0295, 0.6462], ["O", 0.6559, 0.2941, 0.2257], ["O", 0.0989, 0.7985, 0.6315], ["Mg", 0.5888, 0.8325, 0.4914], ["O", 0.1824, 0.2538, 0.5926], ["O", 0.8337, 0.2798, 0.7579], ["Mg", 0.9547, 0.2957, 0.4875], ["O", 0.94, 0.3417, 0.6347], ["Mg", 0.4287, 0.531, 0.4153], ["Mg", 0.5331, 0.4751, 0.7029], ["Mg", 0.4309, 0.2572, 0.4417], ["Mg", 0.741, 0.1749, 0.234], ["O", 0.9579, 0.0281, 0.8812], ["Mg", 0.2693, 0.39, 0.2694], ["Mg", 0.924, 0.9635, 0.7127], ["O", 0.0128, 0.9421, 0.5551], ["O", 0.3363, 0.8125, 0.6237], ["O", 0.3837, 0.7883, 0.3189], ["O", 0.5651, 0.1767, 0.8005], ["O", 0.1033, 0.7921, 0.3425], ["O", 0.5068, 0.7215, 0.424], ["O", 0.8641, 0.6465, 0.2628], ["Mg", 0.2384, 0.1053, 0.303], ["O", 0.4909, 0.8876, 0.7817], ["O", 0.0943, 0.5902, 0.4408], ["Mg", 0.156, 0.773, 0.4115], ["Mg", 0.4083, 0.1902, 0.6971], ["O", 0.3343, 0.5649, 0.2378], ["Mg", 0.6839, 0.5731, 0.5925], ["Mg", 0.3625, 0.3335, 0.62], ["O", 0.0089, 0.5921, 0.7023], ["O", 0.5813, 0.2028, 0.3947], ["Mg", 0.598, 0.8131, 0.738], ["Mg", 0.8324, 0.9377, 0.817], ["O", 0.344, 0.3279, 0.6944], ["Mg", 0.9894, 0.412, 0.7058], ["O", 0.5883, 0.8306, 0.6637], ["Mg", 0.7299, 0.1771, 0.36], ["O", 0.7995, 0.2733, 0.5251], ["O", 0.5922, 0.0118, 0.4869], ["O", 0.1154, 0.5514, 0.8009], ["Mg", 0.276, 0.96, 0.6366], ["Mg", 0.6692, 0.2018, 0.4628], ["O", 0.0262, 0.6207, 0.5533], ["O", 0.3076, 0.126, 0.7654], ["Mg", 0.9237, 0.4061, 0.8216], ["Mg", 0.7422, 0.8594, 0.6213], ["Mg", 0.6734, 0.9468, 0.2951], ["O", 0.8005, 0.7224, 0.3762], ["Mg", 0.7012, 0.4297, 0.5097], ["Mg", 0.5032, 0.2588, 0.2674], ["Mg", 0.6144, 0.2644, 0.6287], ["Mg", 0.9825, 0.0983, 0.3118], ["O", 0.602, 0.3415, 0.6954], ["O", 0.1091, 0.2902, 0.3103], ["O", 0.3507, 0.7347, 0.5108], ["O", 0.8463, 0.5248, 0.8005], ["Mg", 0.9432, 0.4551, 0.3945], ["Mg", 0.8771, 0.9653, 0.5187], ["O", 0.302, 0.2177, 0.8724], ["O", 0.2561, 0.1673, 0.4865], ["Mg", 0.1662, 0.2694, 0.5179], ["Mg", 0.436, 0.6491, 0.6484], ["Mg", 0.8166, 0.7239, 0.4523], ["O", 0.5397, 0.2537, 0.4986], ["O", 0.1124, 0.4111, 0.5328], ["Mg", 0.4023, 0.0678, 0.3704], ["Mg", 0.6962, 0.3624, 0.7613], ["Mg", 0.1862, 0.4278, 0.3662], ["O", 0.0274, 0.8109, 0.4514], ["Mg", 0.1268, 0.9496, 0.7583], ["Mg", 0.6916, 0.0813, 0.5528], ["O", 0.7204, 0.4246, 0.5867], ["O", 0.0897, 0.5104, 0.339], ["Mg", 0.2025, 0.4621, 0.8346], ["O", 0.0238, 0.2809, 0.8419], ["O", 0.9135, 0.3746, 0.2333], ["O", 0.8622, 0.2466, 0.419], ["O", 0.8148, 0.7291, 0.632], ["Mg", 0.5561, 0.8225, 0.8441], ["Mg", 0.3898, 0.9988, 0.7678], ["Mg", 0.6798, 0.4094, 0.3814], ["O", 0.2909, 0.3786, 0.7969], ["O", 0.2341, 0.4005, 0.4375], ["Mg", 0.3988, 0.917, 0.4872], ["Mg", 0.4472, 0.6656, 0.2974], ["Mg", 0.9564, 0.7527, 0.5762], ["Mg", 0.2951, 0.7285, 0.7996], ["Mg", 0.4062, 0.2902, 0.8068], ["Mg", 0.4036, 0.9239, 0.265], ["O", 0.9897, 0.1428, 0.4845], ["O", 0.3472, 0.911, 0.4152], ["O", 0.5757, 0.4649, 0.7829], ["O", 0.2051, 0.8344, 0.7807], ["Mg", 0.4697, 0.8513, 0.3875], ["Mg", 0.5077, 0.9452, 0.6531], ["Mg", 0.8937, 0.4247, 0.578], ["O", 0.3937, 0.0729, 0.2954], ["Mg", 0.9909, 0.8736, 0.3681], ["O", 0.7096, 0.9156, 0.5549], ["Mg", 0.7945, 0.4566, 0.2714], ["O", 0.8322, 0.1366, 0.2935], ["O", 0.9915, 0.0478, 0.3836], ["O", 0.9228, 0.7883, 0.7484], ["O", 0.7837, 0.004, 0.7482], ["Mg", 0.8524, 0.0618, 0.4234], ["O", 0.3699, 0.5001, 0.3388], ["Mg", 0.8282, 0.1539, 0.657], ["Mg", 0.6829, 0.8036, 0.3845], ["Mg", 0.1546, 0.1789, 0.4211], ["Mg", 0.0656, 0.0639, 0.6173], ["O", 0.5861, 0.9963, 0.2426], ["Mg", 0.1705, 0.677, 0.6587], ["Mg", 0.9518, 0.1954, 0.7698], ["O", 0.383, 0.6457, 0.8413], ["O", 0.8146, 0.3673, 0.3337], ["O", 0.8088, 0.4757, 0.4422], ["O", 0.5075, 0.5256, 0.6223], ["Mg", 0.9446, 0.7179, 0.6796], ["Mg", 0.2714, 0.4486, 0.7188], ["O", 0.7155, 0.005, 0.8506], ["O", 0.6408, 0.7631, 0.3056], ["O", 0.7712, 0.8725, 0.4563], ["O", 0.2829, 0.9487, 0.5343], ["Mg", 0.6745, 0.0774, 0.7863], ["Mg", 0.029, 0.6571, 0.7737], ["O", 0.6684, 0.7496, 0.8074], ["Mg", 0.7605, 0.6368, 0.7912], ["O", 0.4631, 0.608, 0.7261], ["O", 0.1992, 0.7908, 0.2439], ["O", 0.7993, 0.2856, 0.876], ["Mg", 0.2173, 0.5575, 0.4832], ["O", 0.3499, 0.282, 0.2715], ["O", 0.2342, 0.5383, 0.6578], ["O", 0.6562, 0.114, 0.6243], ["Mg", 0.1364, 0.9637, 0.4996], ["Mg", 0.7264, 0.6474, 0.3067], ["Mg", 0.1836, 0.6896, 0.3116], ["Mg", 0.3833, 0.1471, 0.5405], ["Mg", 0.0354, 0.8043, 0.2713], ["O", 0.0811, 0.2996, 0.718], ["Mg", 0.9662, 0.6169, 0.4829], ["Mg", 0.476, 0.565, 0.7997], ["O", 0.5264, 0.4352, 0.4117], ["H", 0.9727, 0.4181, 0.2047], ["H", 0.1869, 0.7476, 0.2108], ["H", 0.3576, 0.5913, 0.2025], ["H", 0.6617, 0.3246, 0.1907], ["H", 0.7632, 0.3208, 0.901], ["H", 0.3124, 0.1655, 0.8991], ["H", 0.9533, 0.9769, 0.9114], ["H", 0.5943, 0.1926, 0.8363]]}, "structure_after_r2scan": {"lattice_angstrom": [[11.424, 0.0, 0.0], [-5.712, 9.894, 0.0], [0.0, 0.0, 25.858]], "sites_fractional": [["W", 0.1561, 0.759, 0.0557], ["Se", 0.8233, 0.4287, 0.9912], ["Se", 0.8241, 0.4282, 0.1192], ["W", 0.3228, 0.0917, 0.0554], ["Se", 0.99, 0.76, 0.9911], ["Se", 0.9899, 0.7593, 0.121], ["W", 0.1571, 0.2578, 0.055], ["Se", 0.8204, 0.9225, 0.9924], ["Se", 0.8223, 0.9252, 0.1211], ["W", 0.3231, 0.592, 0.0552], ["Se", 0.9898, 0.258, 0.991], ["Se", 0.9909, 0.2585, 0.1194], ["W", 0.4899, 0.9252, 0.0561], ["Se", 0.1565, 0.5927, 0.9906], ["Se", 0.1558, 0.5913, 0.1198], ["W", 0.4899, 0.426, 0.0548], ["Se", 0.1562, 0.0906, 0.9911], ["Se", 0.1572, 0.0926, 0.1206], ["W", 0.6544, 0.7573, 0.0566], ["Se", 0.323, 0.4256, 0.99], ["Se", 0.3232, 0.4242, 0.1193], ["W", 0.8225, 0.0915, 0.0557], ["Se", 0.4901, 0.7592, 0.9911], ["Se", 0.4884, 0.7585, 0.1212], ["W", 0.6567, 0.2598, 0.0552], ["Se", 0.3235, 0.9249, 0.9911], ["Se", 0.3235, 0.926, 0.1205], ["W", 0.8228, 0.5945, 0.0558], ["Se", 0.4898, 0.2586, 0.9904], ["Se", 0.4884, 0.2593, 0.1193], ["W", 0.9899, 0.9256, 0.0564], ["Se", 0.6565, 0.5936, 0.9908], ["Se", 0.655, 0.5908, 0.121], ["W", 0.9894, 0.4255, 0.0549], ["Se", 0.6555, 0.0917, 0.9911], ["Se", 0.6573, 0.0934, 0.12], ["O", 0.303, 0.1589, 0.3756], ["Mg", 0.1377, 0.1723, 0.8428], ["O", 0.4049, 0.1657, 0.6152], ["Mg", 0.4317, 0.352, 0.3405], ["O", 0.1249, 0.0099, 0.6863], ["O", 0.6142, 0.4158, 0.308], ["Mg", 0.184, 0.1779, 0.7298], ["O", 0.0354, 0.0524, 0.7819], ["O", 0.7877, 0.6185, 0.5211], ["O", 0.045, 0.9579, 0.2873], ["Mg", 0.2316, 0.746, 0.5601], ["O", 0.6671, 0.9577, 0.3698], ["Mg", 0.1236, 0.3701, 0.6089], ["Mg", 0.9625, 0.3237, 0.2984], ["O", 0.4185, 0.0074, 0.6953], ["Mg", 0.8757, 0.1473, 0.887], ["O", 0.8946, 0.0117, 0.6473], ["O", 0.6494, 0.27, 0.2243], ["O", 0.0965, 0.778, 0.6326], ["Mg", 0.5849, 0.8121, 0.4905], ["O", 0.1832, 0.2363, 0.5932], ["O", 0.836, 0.2663, 0.7624], ["Mg", 0.9529, 0.2764, 0.486], ["O", 0.9427, 0.3256, 0.6349], ["Mg", 0.4232, 0.5113, 0.414], ["Mg", 0.5375, 0.4619, 0.7037], ["Mg", 0.4282, 0.239, 0.4411], ["Mg", 0.7338, 0.1526, 0.2329], ["O", 0.9701, 0.0277, 0.8836], ["Mg", 0.2632, 0.3715, 0.2691], ["Mg", 0.9257, 0.9468, 0.7137], ["O", 0.0121, 0.9239, 0.5549], ["O", 0.3357, 0.7969, 0.6248], ["O", 0.3837, 0.7731, 0.3166], ["O", 0.568, 0.1623, 0.8033], ["O", 0.1019, 0.7759, 0.3411], ["O", 0.503, 0.7024, 0.4217], ["O", 0.8595, 0.6265, 0.259], ["Mg", 0.2344, 0.0861, 0.3008], ["O", 0.4952, 0.8751, 0.7845], ["O", 0.092, 0.5722, 0.4394], ["Mg", 0.1539, 0.7553, 0.4104], ["Mg", 0.4126, 0.1761, 0.6983], ["O", 0.3215, 0.5458, 0.2373], ["Mg", 0.6854, 0.5562, 0.5929], ["Mg", 0.3638, 0.3178, 0.6211], ["O", 0.012, 0.5752, 0.705], ["O", 0.5782, 0.1841, 0.3934], ["Mg", 0.6008, 0.8004, 0.7392], ["Mg", 0.8388, 0.9267, 0.8187], ["O", 0.3479, 0.314, 0.6961], ["Mg", 0.9887, 0.3936, 0.7063], ["O", 0.5906, 0.8175, 0.6649], ["Mg", 0.7272, 0.1578, 0.359], ["O", 0.7986, 0.257, 0.5236], ["O", 0.591, 0.9933, 0.4851], ["O", 0.1209, 0.5434, 0.8058], ["Mg", 0.2704, 0.9415, 0.6416], ["Mg", 0.6661, 0.1836, 0.4615], ["O", 0.0283, 0.6045, 0.5524], ["O", 0.3107, 0.1124, 0.7669], ["Mg", 0.931, 0.3955, 0.8252], ["Mg", 0.7426, 0.8422, 0.6217], ["Mg", 0.667, 0.9248, 0.2923], ["O", 0.7977, 0.7036, 0.374], ["Mg", 0.7023, 0.4101, 0.5101], ["Mg", 0.499, 0.2421, 0.2656], ["Mg", 0.6162, 0.2496, 0.6291], ["Mg", 0.977, 0.0783, 0.3102], ["O", 0.6061, 0.3262, 0.6974], ["O", 0.1018, 0.2704, 0.3085], ["O", 0.3509, 0.718, 0.51], ["O", 0.8498, 0.5113, 0.8041], ["Mg", 0.9395, 0.4372, 0.3932], ["Mg", 0.8746, 0.9435, 0.5175], ["O", 0.3099, 0.203, 0.8747], ["O", 0.2537, 0.1493, 0.4856], ["Mg", 0.1627, 0.2481, 0.5181], ["Mg", 0.4392, 0.6348, 0.6496], ["Mg", 0.8102, 0.6998, 0.4507], ["O", 0.5381, 0.2366, 0.4981], ["O", 0.1096, 0.3908, 0.5322], ["Mg", 0.3995, 0.0495, 0.3685], ["Mg", 0.7012, 0.3498, 0.7638], ["Mg", 0.1797, 0.4084, 0.3647], ["O", 0.0247, 0.7937, 0.4496], ["Mg", 0.13, 0.9357, 0.7604], ["Mg", 0.6894, 0.0636, 0.5508], ["O", 0.7236, 0.4087, 0.5874], ["O", 0.0853, 0.4928, 0.3365], ["Mg", 0.2082, 0.4519, 0.8358], ["O", 0.0304, 0.2715, 0.8426], ["O", 0.9056, 0.3521, 0.2295], ["O", 0.861, 0.2281, 0.4173], ["O", 0.8148, 0.7117, 0.6333], ["Mg", 0.563, 0.8111, 0.8457], ["Mg", 0.3929, 0.9851, 0.7693], ["Mg", 0.6755, 0.3905, 0.3804], ["O", 0.2956, 0.3647, 0.8009], ["O", 0.2284, 0.38, 0.4355], ["Mg", 0.3973, 0.8996, 0.4851], ["Mg", 0.4417, 0.6457, 0.2963], ["Mg", 0.9569, 0.7349, 0.5767], ["Mg", 0.2995, 0.7175, 0.8029], ["Mg", 0.4117, 0.2776, 0.8075], ["Mg", 0.4009, 0.9056, 0.2622], ["O", 0.9863, 0.1225, 0.4838], ["O", 0.3452, 0.8926, 0.4132], ["O", 0.5807, 0.4522, 0.7846], ["O", 0.2087, 0.8222, 0.7839], ["Mg", 0.4684, 0.8341, 0.3857], ["Mg", 0.5083, 0.9307, 0.6527], ["Mg", 0.8966, 0.4076, 0.577], ["O", 0.3926, 0.0552, 0.2929], ["Mg", 0.9884, 0.8546, 0.369], ["O", 0.7088, 0.8979, 0.5548], ["Mg", 0.7895, 0.4368, 0.2705], ["O", 0.8254, 0.1159, 0.2907], ["O", 0.9896, 0.0295, 0.3821], ["O", 0.9263, 0.7729, 0.7503], ["O", 0.7865, 0.988, 0.7511], ["Mg", 0.85, 0.0419, 0.4225], ["O", 0.3634, 0.4795, 0.3369], ["Mg", 0.8289, 0.1359, 0.6528], ["Mg", 0.6798, 0.7842, 0.3827], ["Mg", 0.1522, 0.1621, 0.4201], ["Mg", 0.0662, 0.0453, 0.6171], ["O", 0.5812, 0.9703, 0.2363], ["Mg", 0.1701, 0.6578, 0.6588], ["Mg", 0.9546, 0.1819, 0.7709], ["O", 0.3887, 0.6342, 0.8445], ["O", 0.8105, 0.3471, 0.3318], ["O", 0.806, 0.4594, 0.4408], ["O", 0.5101, 0.5106, 0.6239], ["Mg", 0.945, 0.6999, 0.6809], ["Mg", 0.2754, 0.4354, 0.7197], ["O", 0.7216, 0.9961, 0.8541], ["O", 0.6356, 0.7416, 0.3028], ["O", 0.7674, 0.8514, 0.455], ["O", 0.2818, 0.9316, 0.532], ["Mg", 0.6784, 0.0641, 0.7878], ["Mg", 0.0323, 0.6433, 0.7759], ["O", 0.6742, 0.737, 0.8111], ["Mg", 0.7643, 0.6234, 0.7935], ["O", 0.4664, 0.5945, 0.7283], ["O", 0.1957, 0.772, 0.2416], ["O", 0.8304, 0.2923, 0.8881], ["Mg", 0.2139, 0.5401, 0.4833], ["O", 0.3445, 0.2637, 0.2688], ["O", 0.2372, 0.5221, 0.6578], ["O", 0.6563, 0.098, 0.6226], ["Mg", 0.1344, 0.9458, 0.4986], ["Mg", 0.7229, 0.6283, 0.3046], ["Mg", 0.183, 0.6735, 0.3106], ["Mg", 0.3823, 0.1294, 0.5408], ["Mg", 0.0309, 0.7847, 0.2704], ["O", 0.0859, 0.2876, 0.7203], ["Mg", 0.9651, 0.6004, 0.4822], ["Mg", 0.4806, 0.5522, 0.8019], ["O", 0.5218, 0.4162, 0.41], ["H", 0.9728, 0.4021, 0.2038], ["H", 0.18, 0.7206, 0.2103], ["H", 0.3361, 0.5762, 0.2022], ["H", 0.667, 0.3081, 0.1901], ["H", 0.7568, 0.3014, 0.9008], ["H", 0.3117, 0.131, 0.8931], ["H", 0.9747, 0.9738, 0.9111], ["H", 0.5797, 0.1671, 0.8403]]}, "definitions": "The barrier for holes is the channel's valence edge less the insulator's, and that for electrons is the insulator's conduction edge less the channel's. By our own rule, the glass's valence edge passes over one filled level for every 20 anions, which in oxides usually puts it 0.2 to 0.7 eV under the highest, and with nitrogen can put it further. Its conduction edge passes over up to as many empty levels that are spread over fewer than ten atoms.", "run_times": ["r²SCAN and HSE06 on the channel in our DFT code, 2 runs (3 to 12 atoms): 24 to 45 s each on 16 vCPUs (AMD EPYC, Intel Xeon).", "melt, quench and vibrations of the glass with PET-MAD, 6 runs (132 atoms): 2,167 to 2,276 s each on 4 vCPUs (AMD EPYC).", "r²SCAN relaxation of the glass in our DFT code, 6 runs (132 atoms): 111 to 925 s each on 16 vCPUs (AMD EPYC, Intel Xeon).", "levels of the glass in our DFT code, once with HSE06 and twice with dielectric-dependent PBE0, 6 runs (132 atoms): 323 to 548 s each on 16 vCPUs (AMD EPYC).", "melt and quench of the film with PET-MAD, 16 runs (168 atoms): 2,669 to 4,823 s each on 4 vCPUs (AMD EPYC).", "relaxation of the sheet on the film with PET-MAD and D3, 16 runs (204 atoms): 609 to 923 s each on 4 vCPUs (AMD EPYC).", "r²SCAN+rVV10 relaxation of the stack in our DFT code, 16 runs (204 atoms): 79 to 272 s each on 16 vCPUs (AMD EPYC, Intel Xeon)."]}